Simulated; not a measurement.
{"formula": "RbUOS2", "space_group": "P2_1/m", "property": "band gap", "method": {"name": "HSE06, without phonons or spin–orbit coupling", "program": "dft", "known_error": "We have no test on such magnets, and in our tests on four magnetic dioxides of actinides HSE06 missed the measured gap by 0.3 eV on average."}, "notes": ["Whether the gap is direct is judged in the zone of the magnetic cell, which is twice as large as the crystal's primitive cell and folds its bands.", "Spin–orbit coupling, which is left out, splits a partly filled f shell, and may change this gap markedly.", "The remaining notes are on the crystal's structure and ground state.", "A partly filled 5f shell has several states in r²SCAN, and a calculation can end in one that is up to 0.1 eV per atom above the lowest, with another gap and another ranking of the magnetic orders.", "The ground state's moments on uranium are the spins alone, without the orbital moments that spin–orbit coupling brings. The real moments on uranium, and their order, may be quite different, or they may vanish.", "r²SCAN puts the filled 5f levels of uranium too high and the empty ones too low, so the real gap may be much wider than r²SCAN's.", "r²SCAN+rVV10 can choose the wrong magnetic order, or give one to a crystal that really has none."], "structure": {"cell": {"a": 7.606, "b": 4.105, "c": 8.802, "beta": 104.98}, "sites": [["Rb", "2e", 0.1936, 0.25, 0.3166], ["U", "2e", 0.3133, 0.25, 0.8253], ["O", "2e", 0.063, 0.25, 0.7674], ["S", "2e", 0.6565, 0.25, 0.3598], ["S", "2e", 0.678, 0.25, 0.9591]], "relaxed_in": "r²SCAN+rVV10", "starting_structure": "a calculated one from the Alexandria database"}, "values": {"band_gap_eV": 3.01, "gap_type": "indirect", "least_direct_gap_eV": 3.08, "band_gap_with_spin_orbit_eV": null, "sizes_of_the_largest_moments_within_atomic_spheres_μB": {"U": 0.8}}, "ground_state": {"method": "r²SCAN+rVV10", "program": "dft", "energy_above_hull_meV_per_atom": 56, "band_gap_eV": 1.02, "band_gap_with_spin_orbit_eV": 0.78, "magnetic_order": "antiferromagnetic"}, "notes_on_the_results": {"notes": ["HSE06 with spin–orbit coupling isn't set up here for magnets. The change that the coupling makes in r²SCAN+rVV10 would leave a gap of 2.77 eV, but what it does to this partly filled shell there needn't hold in HSE06."]}, "run_times": {"this_property": ["HSE06 single point with band energies, 2 runs (20 atoms, 18 k-points, bands at 6 k-points, spin-polarised): 7.2 to 11 min each on 32 vCPUs (Intel Xeon).", "PBEsol+U single point, with its SCF unconverged (20 atoms, 6 k-points, spin-polarised): 77 s on 4 vCPUs (Intel Xeon).", "PBEsol+U single point, 2 runs (20 atoms, 6 k-points, spin-polarised): 28 s to 2.2 min each on 4 vCPUs (Intel Xeon).", "PBEsol+U search for the lowest filling of the orbitals (20 atoms, 6 k-points, spin-polarised, light settings): 4.4 min on 4 vCPUs (Intel Xeon).", "Together these used 10 vCPU-hours."]}}